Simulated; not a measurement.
{"formula": "Sc(O2)(PO4)", "space_group": "P2_1/c", "property": "relaxed structure and formation energy", "method": {"name": "r²SCAN", "program": "dft", "known_error": "On oxides and halides in our tests, it missed measured formation enthalpies by 0.07 eV per atom and volumes by 1% on average. Its competing phases and elements may have used any of our builds. Put on one zero, their energies agreed within 0.13 meV per atom in nine of ten, but about one magnetic run in fifty ended in another state."}, "notes": ["The hull is built from a list of measured and predicted phases of these elements, in the same method. Most of those were relaxed by a learned potential and then loosely by DFT, which in a few left the potential's cell as it was.", "In our tests the cohesive energies of 22 transition metals missed by 0.4 eV per atom on average, and a compound carries its elements' errors in proportion.", "A label such as O1 counts that element's sites, in the structure's order.", "The formation energy is relative to hcp Sc (ferromagnetic in r²SCAN, unlike the real metal; the moments lower that metal by about 40 meV per Sc atom), black P (measured enthalpies usually start from red P or else from white P, which lies higher) and O₂ molecules.", "Our list of phases has no other structure of this formula, so none was compared.", "Where the moments lie on non-metals, the gap in r²SCAN can be far narrower than a hybrid functional's.", "r²SCAN can choose the wrong magnetic order, or give one to a crystal that really has none."], "structure": {"cell": {"a": 5.71, "b": 9.619, "c": 11.258, "beta": 118.69}, "sites": [["Sc", "4e", 0.1961, 0.1819, 0.1765], ["P", "4e", 0.1604, 0.6773, 0.6739], ["O", "4e", 0.0111, 0.7043, 0.5209], ["O", "4e", 0.0049, 0.2348, 0.7631], ["O", "4e", 0.2008, 0.5205, 0.7005], ["O", "4e", 0.2118, 0.0298, 0.6247], ["O", "4e", 0.2742, 0.498, 0.0394], ["O", "4e", 0.4317, 0.7509, 0.7374]], "relaxed_in": "r²SCAN", "before_relaxation": {"source": "a calculated one from the Alexandria database", "space_group": "P2_1/c", "cell": {"a": 5.738, "b": 9.688, "c": 11.351, "beta": 118.42}, "sites": [["Sc", "4e", 0.1986, 0.1868, 0.1711], ["P", "4e", 0.1546, 0.6734, 0.6766], ["O", "4e", 0.0008, 0.7095, 0.5258], ["O", "4e", 0.0046, 0.2249, 0.7542], ["O", "4e", 0.19, 0.5151, 0.6932], ["O", "4e", 0.2286, 0.0208, 0.619], ["O", "4e", 0.3248, 0.5144, 0.0473], ["O", "4e", 0.4287, 0.7448, 0.7417]]}}, "values": {"formation_energy_eV_per_atom": -2.261, "energy_above_hull_meV_per_atom": 119, "cohesive_energy_eV_per_atom": 5.32, "band_gap_eV": 2.92, "gap_is_direct": true, "least_direct_gap_eV": 2.92, "density_g_per_cm3": 2.11, "volume_Å3_per_atom": 16.95, "magnetic_order": "antiferromagnetic", "kind_of_order_is_decided_in_this_method": true, "net_moment_μB_per_formula_unit": 0.0, "dimensions_of_bonding": 3, "is_polar": false, "nearest_neighbours_Å": {"O–O": 1.2, "P–O": 1.53, "Sc–O": 1.95}, "neighbours": {"Sc": "4 O (1 at 1.95, 1 at 1.96 and 2 at 1.97 Å) [ScO₄ tetrahedron, angles 103 to 116°]", "P": "4 O at 1.53 Å", "O1, O2, O3 and O6": "1 P at 1.53 Å and 1 Sc at 1.95 to 1.97 Å (P–O–Sc 163 to 176°)", "O4 and O5": "1 O at 1.20 Å"}, "lowest_mixture_of_other_formulas": [{"formula": "ScPO4", "space_group": "I4_1/amd", "share_of_atoms": 0.75, "formation_energy_eV_per_atom": -3.164, "structure_is_from": "the Materials Project"}, {"formula": "O2", "space_group": "C2/m", "share_of_atoms": 0.25, "formation_energy_eV_per_atom": -0.028, "structure_is_from": "the Materials Project"}], "energy_above_that_mixture_meV_per_atom": 119}, "notes_on_the_results": {"notes": ["DFT reaches this structure both by itself and after a learned potential has taken the relaxation's first steps. No distortion of lower symmetry was looked for, except any that an order of spins or orbitals brings, so the crystal may be unstable against one.", "Through its 4 O, Sc shares corners with 4 P. Through its 4 O, P shares corners with 4 Sc.", "The band gap is direct, at Γ. The conduction bands are as low at the zone-boundary point k = (0, 0.5, 0), to within 0.01 eV. Here k is in the reciprocal axes of the conventional cell."]}, "run_times": {"relaxation_and_ground_state": ["The learned potential PET-MAD, first guess at the structure, which DFT may not use (32 atoms): 28 s on 4 vCPUs (AMD EPYC).", "r²SCAN single point, 43 runs (spin-polarised): from 8 s (32 atoms, 16 k-points, light settings) to 41 s (64 atoms, 36 k-points, light settings) on 16 vCPUs, summing to 14 min.", "r²SCAN single point, 2 runs (32 atoms, 16 k-points, light settings): 15 to 16 s each on 4 vCPUs (AMD EPYC).", "r²SCAN relaxation, 13 runs (32 atoms, spin-polarised): from 17 s (12 k-points, 5 steps) to 53 s (16 k-points, 11 steps) on 16 vCPUs (AMD EPYC), summing to 7.8 min.", "r²SCAN single point (32 atoms, 16 k-points, spin-polarised, light settings): 20 s on 16 vCPUs (AMD EPYC).", "r²SCAN single point with band energies, 2 runs (32 atoms, 72 k-points, spin-polarised): 65 s (bands at 29 k-points) and 74 s (bands at 69 k-points) on 16 vCPUs (AMD EPYC).", "Together these used 6.6 vCPU-hours."]}}